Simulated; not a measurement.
{"formula": "Fr2Mg2Po3", "space_group": "C2/m", "property": "refractive index and optical absorption", "method": {"name": "r²SCAN+rVV10 by independent particles, moved to HSE06's gap, without excitons, local fields, phonons or spin–orbit coupling", "program": "dft", "known_error": "In our tests on 54 crystals with direct gaps over 1.2 eV, it missed the refractive index measured below the gap by 3% on average, while Abbe numbers were about a quarter too high, and absorption near the edge was often only half the measured."}, "notes": ["If p, d or f levels of Po form a band edge, spin–orbit coupling mixes them, which can shrink the spread between polarisations.", "The onsets share the error of HSE06's gap. We have no test against measurement on compounds of Po or At, and in our tests on 56 of Tl, Pb or Bi, HSE06 without spin–orbit coupling missed the measured gap by 0.5 eV on average, and was usually too wide.", "The remaining notes are on the crystal's structure and ground state.", "Nearly all the compounds of Fr and Po from which the hull is built are copies of like elements' compounds, so a missing competing phase is likelier than usual.", "The ground state's two gaps alone don't show whether spin–orbit coupling has inverted the bands.", "Without spin–orbit coupling, the gap in r²SCAN+rVV10 of a compound of Pb, Bi or Po can be far wider than the real one, as it is in PbTe and Bi₂Te₃.", "With spin–orbit coupling a gap in r²SCAN+rVV10 is usually too narrow, unless the bands are inverted, so it needn't be nearer the real one than the gap without."], "caution": "Some of these results are doubtful; see the notes after them.", "structure": {"cell": {"a": 15.655, "b": 4.782, "c": 9.775, "beta": 123.33}, "sites": [["Fr", "4i", 0.4317, 0, 0.6489], ["Mg", "4i", 0.1963, 0, 0.0648], ["Po", "2a", 0, 0, 0], ["Po", "4i", 0.1862, 0, 0.7557]], "relaxed_in": "r²SCAN+rVV10", "starting_structure": "a guess, made by putting other elements into another crystal's structure, with its cell estimated from like compounds, by learned potentials and a fit to DFT's volumes"}, "values": {"refractive_index_at_long_wavelengths": 2.36, "electronic_permittivity": 5.56, "refractive_index_at_589_nm": 2.65, "refractive_index_at_589_nm_by_polarisation": {"along b": 2.54, "at 51° from c": 2.67, "at 18° from a": 2.73}, "birefringence_at_long_wavelengths": 0.017, "birefringence_at_589_nm": 0.184, "abbe_number": null, "onset_of_direct_absorption_at_1_per_μm_eV": 2.07, "onset_above_band_gap_eV": 0.71, "onset_of_direct_absorption_at_10_per_μm_eV": 3.03, "direct_absorption_at_589_nm_per_μm": 1.3, "efficiency_of_an_ideal_solar_cell_0.5_μm_thick_by_direct_absorption_percent": 19.6}, "ground_state": {"method": "r²SCAN+rVV10", "program": "dft", "energy_above_hull_meV_per_atom": 45, "magnetic_order": "none"}, "notes_on_the_results": {"notes": ["Every transition is moved up by 0.24 eV, which makes the least direct gap 1.42 eV, as in HSE06. The band gap in HSE06 is 1.35 eV, and without phonons nothing is absorbed between the two.", "The transition across r²SCAN+rVV10's least direct gap, at Γ, is allowed: its Kane energy 2|p|²/m is 1.07 eV, as a mean over polarisations.", "Direct absorption that is under 1 per μm, but can still matter in a thick piece, begins at the least direct gap of 1.42 eV.", "Some polarisation reaches 1 per μm at 1.48 eV, and at 2.16 eV all of them do, a spread of 0.68 eV. The first polarisation lies along b and the last at 59° from c, 90° apart.", "Up to 8 eV, the mean ε₂, smoothed by 0.1 eV, has a peak of 9.2 at 4.9 eV.", "Light of 589 nm lies above the direct gap, so the index there is the real part of a complex one, which we haven't tested and which can change fast with the wavelength. The mean index rises by 0.1802 from 656 to 486 nm, for an Abbe number of 9.1, which doesn't count, since the crystal absorbs at or near those wavelengths.", "Sunlight (AM1.5G) offers 34.5 mA/cm² above the band gap of 1.35 eV, of which a film 500 nm thick on a mirror, with no reflection at its front, absorbs 20.4 by direct transitions. With only the radiative loss of a perfect absorber with that gap, a film's efficiency would be 19.6%.", "Spin–orbit coupling, which is left out, narrows the least direct gap by 0.50 eV, and may move the onsets by as much. The absorption at 589 nm could then be much stronger. A solar cell's efficiency could be far from this one."]}, "run_times": {"this_property": ["HSE06 single point with band energies (7 atoms, 54 k-points, bands at 2 k-points): 50 s on 32 vCPUs (Intel Xeon).", "r²SCAN+rVV10 single point with independent-particle optics, 2 runs (7 atoms, 60 k-points): 99 s (1 k-point for the optics, 14 empty bands) and 19 min (51 empty bands, k·p interpolation between the k-points) on 4 vCPUs (Intel Xeon).", "Together these used 1.8 vCPU-hours."]}}